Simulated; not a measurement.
{"formula": "Mg2ZnInGa", "space_group": "P2_1/m", "property": "plasma frequency and Fermi velocity", "method": {"name": "r²SCAN", "program": "The DFT code and BoltzTraP2 26.3.1", "known_error": "In our tests on 28 metals, its plasma frequencies missed the measured ones by 13% in the median and were mostly too high, most of all in the magnets Fe and FeSn, at 1.7 and 2.6 times the measured."}, "notes": ["BoltzTraP2 interpolated the bands from 5784 irreducible k-points. The sums over the Fermi surface are at 300 K, without spin–orbit coupling. The plasma frequency is Drude's, unscreened. All electrons are taken to have one mean free path λ, which isn't calculated. Correlations that make electrons heavier are left out."], "caution": "The crystal's structure or ground state is in some doubt; see the notes after the results.", "structure": {"cell": {"a": 6.501, "b": 4.043, "c": 7.829, "beta": 89.81}, "sites": [["Mg", "2e", -0.0198, 0.25, 0.3238], ["Mg", "2e", 0.4943, 0.25, 0.1986], ["Zn", "2e", 0.7192, 0.25, 0.624], ["In", "2e", 0.8357, 0.25, 0.9574], ["Ga", "2e", 0.3257, 0.25, 0.5721]], "relaxed_in": "r²SCAN", "starting_structure": "a calculated one from the Alexandria database"}, "values": {"plasma_frequency_eV": 5.41, "rms_fermi_velocity_1e5_m_per_s": 8.65, "resistivity_times_mean_free_path_1e-16_ohm_m2": 15.4, "lowest_plasma_frequency_eV": 4.63, "highest_plasma_frequency_eV": 6.47, "resistivity_times_mean_free_path_along_best_axis_1e-16_ohm_m2": 11.3, "resistivity_times_mean_free_path_along_worst_axis_1e-16_ohm_m2": 20.1}, "ground_state": {"method": "r²SCAN", "program": "dft", "energy_above_hull_meV_per_atom": 65, "magnetic_order": "none"}, "notes_on_the_results": {"notes": ["The plasma frequency is 6.47 eV along b, 4.96 at 22° from [101] and 4.63 at 12° from [10−1], with a root mean square of 5.41. On their own k-mesh, these sums have 0.31 states per eV and atom at the Fermi level.", "The resistivity times λ is 11.3 × 10⁻¹⁶ Ω m² along b, 17.6 at 23° from [101] and 20.1 at 12° from [10−1], with a harmonic mean of 15.4.", "The remaining notes are on the crystal's structure and ground state.", "The crystal's relaxation moved far from the starting structure."]}, "run_times": {"this_property": ["r²SCAN single point with band energies, 11 runs (10 atoms, 216 k-points): from 12 s (bands at 279 k-points) to 47 s (bands at 1,928 k-points) on 16 vCPUs, summing to 5.0 min.", "BoltzTraP2, band interpolation and Boltzmann transport, 4 runs (10 atoms, 9 bands): from 12 s (95 irreducible k-points) to 31 s (2,040 irreducible k-points) on 4 vCPUs (AMD EPYC), summing to 70 s.", "BoltzTraP2, band interpolation and Boltzmann transport (10 atoms, 9 bands, 5,784 irreducible k-points): 1.8 min on 32 vCPUs (AMD EPYC).", "Together these used 2.3 vCPU-hours."]}}